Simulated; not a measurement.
{"formula": "CaGeO3", "space_group": "Pnma", "property": "dielectric response", "method": {"name": "r²SCAN perturbation theory, at 0 K", "program": "dft", "known_error": "In our tests against measurements, in r²SCAN, electronic permittivities of main-group and closed-shell compounds were typically 4% too high (65 crystals), and static ones under 20 were 4% off (85, mostly measured at room temperature)."}, "notes": ["The indices and the reflectance, at normal incidence, hold well below the gap and above the vibrations, and the polarisability is by Clausius and Mossotti's relation. A single permittivity is a mean over directions, and the single index and the reflectance follow from the mean electronic permittivity. The principal indices are listed lowest first, and the birefringence is their spread.", "Tensors have x along a and y in the plane of a and b, and a Born tensor is that of the atom at its site's listed position, with a row for each direction of the field. An element's sites are numbered in the structure's order.", "The listed frequencies are harmonic, at Γ and transverse, with each degenerate set given once. Stability away from Γ wasn't calculated.", "The remaining notes are on the crystal's structure and ground state.", "A real form can lie above another if it is made at high pressure or temperature. DFT can also misrank two forms, as r²SCAN puts rutile above anatase, and hcp Co above bcc.", "The gap in r²SCAN is typically 20 to 30% too narrow, by our tests."], "values": {"static_permittivity": 18.1, "electronic_permittivity": 4.08, "ionic_permittivity": 14.0, "refractive_index": 2.02, "principal_refractive_indices": [2.015, 2.018, 2.023], "birefringence": 0.008, "reflectance_below_the_gap": 0.114, "electronic_polarisability_Å3_per_formula_unit": 6.26, "static_permittivity_tensor": [[19.0, 0, 0], [0, 18.2, 0], [0, 0, 17.1]], "electronic_permittivity_tensor": [[4.07, 0, 0], [0, 4.06, 0], [0, 0, 4.09]], "born_charges_e": [{"site": "Ca", "mean": 2.47, "tensor": [[2.45, 0, 0.13], [0, 2.45, 0], [0.11, 0, 2.51]]}, {"site": "Ge", "mean": 4.36, "tensor": [[4.36, -0.02, -0.21], [-0.05, 4.37, -0.28], [0.24, 0.35, 4.36]]}, {"site": "O1", "mean": -2.28, "tensor": [[-1.75, 0, -0.06], [0, -3.2, 0], [-0.03, 0, -1.89]]}, {"site": "O2", "mean": -2.28, "tensor": [[-2.53, 0.05, 0.7], [0.04, -1.81, 0], [0.67, -0.02, -2.49]]}], "infrared_active_frequencies_cm-1": [164, 169, 173, 221, 234, 237, 264, 286, 287, 289, 309, 329, 331, 345, 365, 378, 384, 408, 454, 473, 542, 620, 633, 654, 664], "permittivity_that_each_adds": [0.22, 0.65, 0.18, 1.26, 0.71, 0.41, 0.57, 1.99, 2.35, 1.61, 0.01, 0.28, 1.13, 0.12, 0.0, 0.77, 0.93, 0.12, 0.0, 0.01, 0.05, 0.03, 0.23, 0.19, 0.16], "other_optical_frequencies_cm-1": [150, 159, 182, 187, 194, 194, 196, 210, 231, 246, 263, 267, 281, 287, 337, 347, 354, 380, 386, 404, 437, 440, 452, 463, 492, 501, 524, 624, 644, 726, 760, 793], "highest_polar_longitudinal_frequency_cm-1": 763}, "measured": ["Measured: static permittivity 25 (perovskite, approximate, decompressed high-pressure phase, infrared reflectivity)."], "structure": {"cell": {"a": 5.286, "b": 7.449, "c": 5.261}, "sites": [["Ca", "4c", 0.035, 0.25, 0.493], ["Ge", "4a", 0, 0, 0], ["O", "4c", 0.4882, 0.25, 0.5676], ["O", "8d", 0.2145, 0.5351, 0.7137]], "relaxed_in": "r²SCAN", "starting_structure": "a calculated one from the Materials Project"}, "ground_state": {"method": "r²SCAN", "program": "dft", "energy_above_hull_meV_per_atom": 65, "magnetic_order": "none"}, "notes_on_the_results": {"notes": ["Of the 14.0 that the ions add to the mean permittivity, 2.35 comes from the vibration at 287 cm⁻¹ (kinetic energy 65% O and 35% Ge), 1.99 from that at 286 cm⁻¹ (49% O and 49% Ge) and 1.61 from that at 289 cm⁻¹ (76% O and 23% Ge). The lowest vibration that adds 0.1 or more is at 164 cm⁻¹ (66% Ca and 28% Ge), and adds 0.22. The polar vibrations' mean frequency, weighted by what each adds and taken over inverse squares, is 270 cm⁻¹.", "The lowest optical vibration's kinetic energy is 40% Ge, 38% Ca and 22% O, and the highest one's 100% O.", "The structure's symmetry forbids piezoelectricity.", "The remaining notes are on the crystal's structure and ground state.", "The crystal lies 65 meV per atom above another structure of this formula, one from the Materials Project in space group I4_1/a."]}, "run_times": {"this_property": ["r²SCAN DFPT Γ-point phonons, permittivity and Born charges with their ground state (20 atoms, 72 k-points, 288-point k-mesh for the field's response in a reduced basis): 3.6 min on 16 vCPUs (AMD EPYC)."]}}